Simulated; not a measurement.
{"formula": "LiAu3ZrTe4", "space_group": "P-43m", "property": "effective masses", "method": {"name": "r²SCAN+rVV10 without spin–orbit coupling or phonons, as the bare bands' conductivity masses, averaged over each edge's carriers at 300 K", "program": "The DFT code and BoltzTraP2 26.3.1", "known_error": "In our tests against HSE06 with spin–orbit coupling, r²SCAN's mean masses were 8% off for the electrons of 12 semiconductors and 13% off for the holes of nine, which were mostly too light."}, "notes": ["The distance to the next band is the least at one k-point, among the states within 0.1 eV of the edge.", "A density-of-states mass gives the effective density of states at 300 K, and can lie under the conductivity mass where a band isn't parabolic.", "Spin–orbit coupling on its heavy atoms can change the masses markedly.", "Spin–orbit coupling splits a degenerate valence top, and in our tests on nine cubic crystals made the holes' density-of-states mass 1.8 times lighter.", "The remaining notes are on the crystal's structure and ground state.", "Without spin–orbit coupling, a narrow gap in r²SCAN+rVV10 of a compound of Sb, Te, Hg or Tl can be too wide as well as too narrow."], "values": {"electron_mass_mₑ": 0.21, "electron_density_of_states_mass_mₑ": 0.19, "effective_density_of_conduction_states_at_300_K_per_cm3": 2e+18, "conduction_bottom_at": "Γ", "distance_to_the_next_conduction_band_eV": 0.57, "hole_mass_mₑ": 0.68, "hole_density_of_states_mass_mₑ": 2.1, "effective_density_of_valence_states_at_300_K_per_cm3": 7.7e+19, "valence_top_at": "Γ", "distance_to_the_next_valence_band_eV": 0.0}, "structure": {"cell": {"a": 6.351}, "sites": [["Li", "1a", 0, 0, 0], ["Au", "3c", 0, 0.5, 0.5], ["Zr", "1b", 0.5, 0.5, 0.5], ["Te", "4e", 0.2474, 0.2474, 0.2474]], "relaxed_in": "r²SCAN+rVV10", "starting_structure": "a calculated one from the Open Quantum Materials Database"}, "ground_state": {"method": "r²SCAN+rVV10", "program": "dft", "energy_above_hull_meV_per_atom": 55, "magnetic_order": "none"}, "notes_on_the_results": {"notes": ["Three bands meet at the valence top, to within 5 meV."]}, "run_times": {"this_property": ["r²SCAN+rVV10 single point with band energies (9 atoms, 32 k-points, bands at 19 k-points): 17 s on 4 vCPUs (Intel Xeon).", "r²SCAN+rVV10 single point with band energies, 5 runs (9 atoms, 32 k-points): from 12 s (bands at 82 k-points) to 22 s (bands at 166 k-points) on 16 vCPUs, summing to 74 s.", "BoltzTraP2, band interpolation and Boltzmann transport (9 atoms, 4 bands, 365 irreducible k-points): 9 s on 4 vCPUs (AMD EPYC).", "Together these used 21 vCPU-minutes."]}}